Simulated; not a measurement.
{"material": "A free film of body-centred tetragonal (P4₂/mnm) GaN with (100) faces, 2 layers of cations thick, at its crystal's own lattice, bare", "series": ["A free film of body-centred tetragonal (P4₂/mnm) GaN with (100) faces, at its crystal's own lattice, bare. What changes is the thickness.", "A free film of a compound in the phase body-centred tetragonal (P4₂/mnm) with (100) faces, 2 layers of cations thick, at its crystal's own lattice, bare. What changes is the compound."], "method": "Plane-wave PAW DFT in VASP 6.6.1, with static nuclei and a 600 eV cutoff, on a neutral periodic film of Ga4N4 with 14 Å of vacuum and a dipole correction. It was cut from the crystal's r²SCAN+rVV10 structure (indexed on a cell of 5.469, 5.469 and 3.188 Å at 90.0°, 90.0° and 90.0°), with a face of 3.188 × 5.469 Å at 90.0°. Energies are on a 3×3 k-mesh that is shifted off Γ. Levels are on a 6×4 one with Γ, which can miss a band's edge, and so are HSE06's energies, as differences from r²SCAN+rVV10's. One-shot HSE06 is HSE06's energy and levels on r²SCAN+rVV10's orbitals, without self-consistency. There is no vibrational energy, substrate or electrode. The learned potential PET-MAD, with an electrostatic term of ours, relaxed 265 arrangements of a face on 2 cuts of the crystal, with the inside held, and then 37 whole films. With its steps, r²SCAN+rVV10 relaxed 2 structures, and this is the lowest that keeps the phase. The others ended -0.01 eV from it. No larger cell was searched, and no other phase unless the film fell into it. Every atom was free, with no symmetry. The other functionals' values are single points on that structure and on its crystal's. By our own marks, a film keeps its phase if at most a twentieth of its middle layers' bonds break, as few are new, and as vectors they lie within 0.35 Å of the crystal's on average. A bond that moves by over 1.2 Å counts as broken.", "known_errors": ["r²SCAN+rVV10's bare surface energies, as means over Wulff shapes, against 17 measured on oxides, nearly all by calorimetry on powders: 28% off on average (our mark is 25%), and 7 are too large in size; the changes between them are 79% off (mark 50%), and 37 of 49 go the right way. This missed our marks. The measurements disagree too: monoclinic ZrO2 has 3.45 J/m² by its heat of solution (Radha et al., 2009), and 1.93 by that of adsorbing water (Drazin and Castro, 2015).", "r²SCAN+rVV10's shifts of the outer atoms, against 18 from diffraction on TiO2, Al2O3, MgO and ZnO: 64% off on average (our mark is 40%), and 12 are too large in size; 16 of 18 have the right sign. This missed our marks.", "The crystals' ionisation energies in HSE06, one-shot or self-consistent, against 9 from photoemission on oxides and GaN: 7% off on average (our mark is 10%), and 3 are too large in size; the changes between them are 71% off (mark 50%), and 24 of 27 go the right way. This missed our marks.", "A search with twice the effort, from another seed, found a lower form, by over 0.02 J/m², in 0 of 40 bare films that keep their phase. The largest gain was 0.00 J/m², or 0% of their mean surface energy.", "The records give the forms so found, but a film with no such start may have missed as much.", "In PBEsol, Quantum ESPRESSO's energies for each area differ from VASP's by 1.1% on average, in 82 of our bare films.", "On average over the 22 of our bare GaN films that had both, one-shot HSE06 differs from self-consistent HSE06 by 0.2% in the energy for each area, +0.15 eV (+2.4%) in the ionisation energy and -0.00 eV (-0.1%) in the gap."], "thickness_at_the_crystal's_density_nm": 0.55, "r²SCAN+rVV10_phase": "Of the 8 bonds that its middle has as cut, it has broken 0, and it has made 0 new. As vectors they lie 0.33 Å from the crystal's. The coordination there is 3.2. So it keeps its phase.", "energies": {"about": "The film's energy over that of its crystal, for the area of its two faces, so it's their mean.", "surface_energy_J_per_m2": {"r²SCAN+rVV10": 1.346, "r²SCAN": 1.161, "PBEsol": 1.074, "LDA": 1.175, "one-shot HSE06": 1.043, "HSE06": 1.042, "spread_as_percent_of_the_main_value": 23}, "the_compound's_usual_phase": "wurtzite (P6₃mc)", "the_film's_energy_over_that_phase's_crystal_meV_per_cation": {"r²SCAN+rVV10": 858.2, "r²SCAN": 744.7, "PBEsol": 698.4, "LDA": 764.3, "one-shot HSE06": 671.8, "HSE06": 670.6}, "its_own_crystal's_part_of_that_meV_per_cation": {"r²SCAN+rVV10": 125.9, "r²SCAN": 112.8, "PBEsol": 114.1, "LDA": 124.9, "one-shot HSE06": 104.0, "HSE06": 103.4}}, "r²SCAN+rVV10_stress": {"about": "The film's stress beyond its crystal's, as the mean of its two faces. It's positive where a face would shrink, and x is along the cell's first axis.", "surface_stress_N_per_m": {"xx": -2.0, "yy": -2.22, "xy": 0.0}}, "levels_eV": {"the_top's_vacuum_over_the_bottom's": {"r²SCAN+rVV10": 0.0, "r²SCAN": 0.0, "PBEsol": 0.0, "LDA": 0.0, "HSE06": 0.0}, "about_the_edges": "Against the vacuum beside each face. The film's own edges are its last filled and first empty levels, wherever in the film they lie. The crystal's edges are those of the bulk, placed by the mean potential at the middle layers' cations, so they leave out surface states and confinement.", "the_film's_own_edges": {"r²SCAN+rVV10": {"top": {"ionisation_energy": 5.74, "electron_affinity": 3.14}, "bottom": {"ionisation_energy": 5.74, "electron_affinity": 3.14}, "gap": 2.6}, "one-shot HSE06": {"top": {"ionisation_energy": 6.32, "electron_affinity": 2.83}, "bottom": {"ionisation_energy": 6.32, "electron_affinity": 2.83}, "gap": 3.49}, "HSE06": {"top": {"ionisation_energy": 6.18, "electron_affinity": 2.7}, "bottom": {"ionisation_energy": 6.18, "electron_affinity": 2.7}, "gap": 3.48}}, "the_crystal's_edges": {"r²SCAN+rVV10": {"top": {"ionisation_energy": 5.69, "electron_affinity": 3.42}, "bottom": {"ionisation_energy": 5.69, "electron_affinity": 3.42}, "gap": 2.28}, "one-shot HSE06": {"top": {"ionisation_energy": 6.23, "electron_affinity": 3.08}, "bottom": {"ionisation_energy": 6.23, "electron_affinity": 3.08}, "gap": 3.15}, "HSE06": {"top": {"ionisation_energy": 6.09, "electron_affinity": 2.91}, "bottom": {"ionisation_energy": 6.09, "electron_affinity": 2.91}, "gap": 3.18}}}, "r²SCAN+rVV10_structure": {"about": "Coordinations are Hoppe's effective ones, with their weighted bond lengths. An anion's charge is Bader's, with its hydrogens'. A face's anions are those down to 1.2 Å under its outer layer of cations.", "space_group_within_0.05_A": "P2/m", "its_cut_leaves_two_like_faces": true, "the_crystal": {"coordination": 4.0, "bond_A": 1.946, "bader_charge_e": 1.63, "anions": ["4 N on 4 cations at 1.95 Å, -1.63 e"]}, "layers_of_cations_from_the_top": {"coordination": [3.2, 3.2], "bond_A": [1.867, 1.868], "bader_charge_e": [1.61, 1.61]}, "spacings_between_them_A": [2.473], "their_changes_from_the_crystal's_percent": [-9.6], "each_face's_anions_and_any_foreign_ones_inside": {"top": ["1 N on 3 cations at 1.84 Å, -1.60 e", "1 N on 4 cations at 1.95 Å, -1.62 e"], "bottom": ["1 N on 3 cations at 1.84 Å, -1.60 e", "1 N on 4 cations at 1.95 Å, -1.62 e"]}, "cell_A": [[3.188, 0.0, 0.0], [0.0, 5.469, 0.0], [0.0, 0.0, 17.1]], "fractional_positions": {"N": "0.5001 0.1717 0.5898; 0.0001 0.6730 0.5637; 0.0002 0.3260 0.4362; 0.5003 0.8274 0.4102", "Ga": "0.5002 0.8408 0.5799; 0.0001 0.3259 0.5647; 0.0002 0.6732 0.4353; 0.5002 0.1583 0.4200"}}, "run_times": ["a crystal's r²SCAN+rVV10 relaxation in VASP, with steps from PET-MAD (8 atoms): 533 s on 16 vCPUs (AMD EPYC).", "a search of the faces with the learned potential PET-MAD, 3 runs (8 atoms): 53 to 101 s each on 16 vCPUs (AMD EPYC).", "a film's r²SCAN+rVV10 relaxation in VASP, with steps from PET-MAD, 2 runs (8 atoms): 325 to 370 s each on 8 vCPUs (AMD EPYC, Intel Xeon).", "relaxations with the learned potential PET-MAD (8 atoms): 14 s on 8 vCPUs (AMD EPYC).", "a film's single points in VASP, in r²SCAN+rVV10, r²SCAN, PBEsol and the LDA, with Bader's charges by critic2 (8 atoms): 331 s on 8 vCPUs (Intel Xeon).", "a film's one-shot HSE06 single point in VASP, after one in r²SCAN+rVV10 (8 atoms): 351 s on 8 vCPUs (AMD EPYC).", "a film's HSE06 single point in VASP, after one in r²SCAN+rVV10 (8 atoms): 480 s on 16 vCPUs (Intel Xeon).", "a crystal's single points in VASP, in r²SCAN+rVV10, r²SCAN, PBEsol and the LDA, with Bader's charges by critic2, 2 runs (4 to 8 atoms): 286 to 343 s each on 8 vCPUs (AMD EPYC).", "a crystal's one-shot HSE06 single point in VASP, after one in r²SCAN+rVV10, 2 runs (8 atoms): 201 to 364 s each on 16 vCPUs (Intel Xeon).", "a crystal's HSE06 single point in VASP, after one in r²SCAN+rVV10, 3 runs (4 to 8 atoms): 1,666 to 4,835 s each on 32 vCPUs (AMD EPYC).", "a crystal's single points in VASP, in r²SCAN+rVV10, r²SCAN, PBEsol and the LDA, with Bader's charges by critic2 (8 atoms): 393 s on 16 vCPUs (AMD EPYC).", "a crystal's r²SCAN+rVV10 relaxation in VASP, with steps from PET-MAD, 4 runs (2 to 4 atoms): 209 to 715 s each on 8 vCPUs (AMD EPYC).", "a crystal's one-shot HSE06 single point in VASP, after one in r²SCAN+rVV10 (4 atoms): 320 s on 8 vCPUs (AMD EPYC)."]}